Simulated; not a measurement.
{"formula": "Sc6Ni2Au", "space_group": "Immm", "property": "plasma frequency and Fermi velocity", "method": {"name": "r²SCAN", "program": "The DFT code and BoltzTraP2 26.3.1", "known_error": "In our tests on 28 metals, its plasma frequencies missed the measured ones by 13% in the median and were mostly too high, most of all in the magnets Fe and FeSn, at 1.7 and 2.6 times the measured."}, "notes": ["BoltzTraP2 interpolated the bands from 729 irreducible k-points. The sums over the Fermi surface are at 300 K, without spin–orbit coupling. The plasma frequency is Drude's, unscreened. All electrons are taken to have one mean free path λ, which isn't calculated. Correlations that make electrons heavier are left out."], "values": {"plasma_frequency_eV": 1.62, "rms_fermi_velocity_1e5_m_per_s": 1.35, "resistivity_times_mean_free_path_1e-16_ohm_m2": 29.3, "lowest_plasma_frequency_eV": 1.46, "highest_plasma_frequency_eV": 1.84, "resistivity_times_mean_free_path_along_best_axis_1e-16_ohm_m2": 25.6, "resistivity_times_mean_free_path_along_worst_axis_1e-16_ohm_m2": 32.4}, "structure": {"cell": {"a": 8.72, "b": 8.809, "c": 9.141}, "sites": [["Sc", "8l", 0, 0.3001, 0.2391], ["Sc", "8m", 0.2031, 0, 0.1716], ["Sc", "8n", 0.2834, 0.3154, 0], ["Ni", "4g", 0, 0.1472, 0], ["Ni", "4i", 0, 0, 0.3734], ["Au", "2b", 0, 0.5, 0.5], ["Au", "2d", 0.5, 0, 0.5]], "relaxed_in": "r²SCAN", "starting_structure": "a calculated one from the Alexandria database"}, "ground_state": {"method": "r²SCAN", "program": "dft", "energy_above_hull_meV_per_atom": 22, "magnetic_order": "none"}, "notes_on_the_results": {"notes": ["The plasma frequency is 1.84 eV along b, 1.53 along a and 1.46 along c, with a root mean square of 1.62. On their own k-mesh, these sums have 1.07 states per eV and atom at the Fermi level.", "The resistivity times λ is 25.6 × 10⁻¹⁶ Ω m² along b, 30.7 along a and 32.4 along c, with a harmonic mean of 29.3."]}, "run_times": {"this_property": ["r²SCAN single point with band energies, 7 runs (18 atoms, 5×5×5 k-mesh): from 23 s (bands at 46 k-points) to 2.0 min (bands at 729 k-points) on 16 vCPUs, summing to 5.5 min.", "BoltzTraP2, band interpolation and Boltzmann transport, 4 runs (18 atoms, 11 bands): from 4 s (125 irreducible k-points) to 6 s (729 irreducible k-points) on 4 vCPUs (AMD EPYC), summing to 20 s.", "Together these used 89 vCPU-minutes."]}}